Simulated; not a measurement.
{"formula": "Ti3Mn2", "space_group": "P4/mmm", "property": "relaxed structure and formation energy", "method": {"name": "r²SCAN", "program": "dft", "known_error": "On magnetic metals in our tests, it missed measured formation enthalpies by 0.08 eV per atom and volumes by 2% on average. Its competing phases and elements may have used any of our builds. Put on one zero, their energies agreed within 0.13 meV per atom in nine of ten, but about one magnetic run in fifty ended in another state."}, "notes": ["A learned potential took the relaxation's first steps, and DFT finished it. No distortion of lower symmetry was looked for, except any that an order of spins or orbitals brings, so the crystal may be unstable against one.", "The hull is built from a list of measured and predicted phases of these elements, in the same method. Most of those were relaxed by a learned potential and then loosely by DFT, which in a few left the potential's cell as it was.", "In our tests the cohesive energies of 22 transition metals missed by 0.4 eV per atom on average, and a compound carries its elements' errors in proportion.", "The states at the Fermi level are averaged over about 0.1 eV.", "A label such as Ti1 counts that element's sites, in the structure's order.", "The formation energy is relative to ω-Ti (lower in r²SCAN than its usual form) and antiferromagnetic δ-Mn (lower in r²SCAN than its usual form).", "Our list of phases has no other structure of this formula, so none was compared.", "r²SCAN can give a metal moments that are too large, or that the real one lacks, and can choose the wrong order."], "structure": {"cell": {"a": 3.023, "c": 15.771}, "sites": [["Ti", "1a", 0, 0, 0], ["Ti", "1d", 0.5, 0.5, 0.5], ["Ti", "2g", 0, 0, 0.1947], ["Ti", "2g", 0, 0, 0.3788], ["Mn", "2h", 0.5, 0.5, 0.0956], ["Mn", "2h", 0.5, 0.5, 0.2882]], "relaxed_in": "r²SCAN", "before_relaxation": {"source": "a calculated one from the Alexandria database", "space_group": "P4/mmm", "cell": {"a": 3.003, "c": 15.626}, "sites": [["Ti", "1a", 0, 0, 0], ["Ti", "1d", 0.5, 0.5, 0.5], ["Ti", "2g", 0, 0, 0.1912], ["Ti", "2g", 0, 0, 0.3769], ["Mn", "2h", 0.5, 0.5, 0.0951], ["Mn", "2h", 0.5, 0.5, 0.2887]]}}, "values": {"formation_energy_eV_per_atom": -0.074, "energy_above_hull_meV_per_atom": 25, "cohesive_energy_eV_per_atom": 4.18, "band_gap_eV": 0.0, "states_at_fermi_level_per_eV_per_atom": 1.0, "unenhanced_sommerfeld_coefficient_mJ_per_K2_per_mol_of_atoms": 2.36, "density_g_per_cm3": 5.84, "volume_Å3_per_atom": 14.41, "magnetic_order": "ferrimagnetic", "kind_of_order_is_decided_in_this_method": true, "net_moment_μB_per_formula_unit": 1.45, "dimensions_of_bonding": 3, "is_polar": false, "nearest_neighbours_Å": {"Ti–Mn": 2.57, "Ti–Ti": 2.87}, "neighbours": {"Ti1": "8 Mn at 2.62 Å and 6 Ti (4 at 3.02 and 2 at 3.07 Å)", "Ti2": "12 Ti (8 at 2.87 and 4 at 3.02 Å)", "Ti3": "8 Mn (4 at 2.60 and 4 at 2.65 Å) and 6 Ti (1 at 2.90, 4 at 3.02 and 1 at 3.07 Å)", "Ti4": "4 Mn at 2.57 Å and 9 Ti (4 at 2.87, 1 at 2.90 and 4 at 3.02 Å)", "Mn1": "8 Ti (4 at 2.62 and 4 at 2.65 Å) and 6 Mn (5 at 3.02 and 1 at 3.04 Å)", "Mn2": "8 Ti (4 at 2.57 and 4 at 2.60 Å) and 5 Mn (4 at 3.02 and 1 at 3.04 Å)"}, "lowest_mixture_of_other_formulas": [{"formula": "TiMn", "space_group": "Pm-3m", "share_of_atoms": 0.8, "formation_energy_eV_per_atom": -0.124, "structure_is_by_analogy": true}, {"formula": "Ti", "share_of_atoms": 0.2}], "energy_above_that_mixture_meV_per_atom": 25}, "run_times": {"relaxation_and_ground_state": ["The learned potential PET-OMat, first guess at the structure, which DFT may not use (10 atoms): 10 s on 4 vCPUs (AMD EPYC).", "r²SCAN single point, 3 runs (10 atoms, spin-polarised): from 24 s (64 k-points) to 65 s (400 k-points, light settings) on 4 vCPUs (AMD EPYC), summing to 2.4 min.", "r²SCAN single point, 8 runs (20 atoms, spin-polarised, light settings): from 35 s to 4.7 min (both of those: 200 k-points) on 16 vCPUs (AMD EPYC), summing to 18 min.", "r²SCAN relaxation, 5 runs (spin-polarised): from 19 s (10 atoms, 576 k-points, 4 steps) to 73 s (20 atoms, 132 k-points, 7 steps) on 16 vCPUs (AMD EPYC), summing to 2.9 min.", "r²SCAN single point, 20 runs (10 atoms): from 13 s (324 k-points, light settings) to 63 s (324 k-points, spin-polarised, light settings) on 4 vCPUs (AMD EPYC), summing to 10 min.", "r²SCAN single point, 13 runs (20 atoms, spin-polarised): from 13 s (162 k-points, light settings) to 56 s (200 k-points, light settings) on 16 vCPUs (AMD EPYC), summing to 8.3 min.", "r²SCAN single point with band energies (10 atoms, 576 k-points, bands at 162 k-points, spin-polarised): 18 s on 16 vCPUs (AMD EPYC).", "Together these used 8.8 vCPU-hours."]}}